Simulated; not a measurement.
{"formula": "Sr2CaSn6", "space_group": "C2/m", "property": "optical response and colour of a metal", "method": {"name": "r²SCAN", "program": "dft", "known_error": "In our tests on 21 metals, its reflectance near 633 nm missed the measured one by 4 percentage points in the median, but by 19 to 28 in copper, TiN and AuAl₂, and in an earlier test by 38 in VN."}, "notes": ["The spectrum is that of independent particles, without local fields or spin–orbit coupling. The free electrons' damping isn't calculated, but taken as 0.1 eV. The transitions between bands are smeared by 0.1 eV, and their lifetimes, which would smooth peaks and dips, are left out.", "A reflectance is a flat surface's at normal incidence, and the colour is that of its mirror reflection in daylight. They and ε are means over polarisations. The film is free-standing and has that mean ε, and the sunlight is AM1.5G. The sphere is far smaller than the wavelength, and a value for a range is a mean over photon energy.", "The lowest plasmon is taken as the first energy at which ε₁ rises through zero with an ε₂ under 2, or under 5 if that zero is sharp. The strongest peak of energy loss can lie far higher. Over 8 eV ε₁ often grazes zero, so the plasmon can be many eV wide, and another zero could have counted. Its energy hasn't been tested against measurement."], "values": {"unscreened_plasma_energy_of_free_electrons_eV": 2.85, "least_unscreened_plasma_energy_over_polarisations_eV": 1.85, "polarisation_of_plasmon_and_onset": "in the direction in which the crystal conducts best", "lowest_plasmon_eV": 11.97, "interband_onset_eV": null, "reflectance_percent": {"450 nm": 57, "550 nm": 59, "633 nm": 58, "650 nm": 58}, "permittivity_at_633_nm": {"ε1": -1.1, "ε2": 25}, "interband_ε2": {"0.5 eV": 34, "0.75 eV": 33, "1 eV": 31, "1.25 eV": 35, "1.5 eV": 31, "2 eV": 25, "3 eV": 16, "5 eV": 4.6}, "plasmonic_quality_−ε1/ε2_at_633_nm": 0.04, "colour_CIELAB": {"L*": 81, "a*": 0, "b*": 1, "C*": 1}, "sunlight_absorbed_by_an_opaque_piece_percent": 42, "daylight_through_a_10_nm_film_percent": 20, "width_of_hyperbolic_range_eV": 0.0, "absorption_of_a_small_sphere_in_water_um2_per_um3": {"400 to 700 nm": 13, "700 to 1350 nm": 3.8}, "mean_interband_ε2_from_800_to_2500_nm": 33}, "structure": {"cell": {"a": 12.6, "b": 6.861, "c": 6.512, "beta": 96.62}, "sites": [["Sr", "4i", 0.3419, 0, 0.1648], ["Ca", "2a", 0, 0, 0], ["Sn", "4i", 0.1745, 0, 0.6811], ["Sn", "8j", 0.1095, 0.2877, 0.3415]], "relaxed_in": "r²SCAN", "starting_structure": "a calculated one from the Alexandria database"}, "ground_state": {"method": "r²SCAN", "program": "dft", "energy_above_hull_meV_per_atom": 123, "magnetic_order": "none"}, "notes_on_the_results": {"notes": ["The free electrons' plasma energy is 2.85 eV (3.2 at 4° from a, 3.2 along b and 1.9 nearly perpendicular to the ab plane). The plasmon is given for light polarised in the direction in which the crystal conducts best. That polarisation's ε₁ first rises through zero at 0.48 eV, but with an ε₂ of 40 that is too damped to count as a plasmon. The lowest zero that is sharp, or has little loss, is the plasmon at 11.97 eV.", "Up to 8 eV, the mean ε₂ of the transitions between bands has a local peak of 35 at 1.2 eV. For light polarised in the direction in which the crystal conducts best, the ε₂ of the transitions between bands is already over 1 at 0.3 eV, the lowest energy that is looked at, so no onset is given. A clear window, in which it stays under 1 just above the plasmon, is looked for only where the plasmon lies under 5 eV.", "At 633 nm, by axis, ε is −11 + 30i along b, −1.1 + 27i nearly perpendicular to the bc plane and 9.2 + 19i at 3° from c. Depending on the polarisation, the reflectance runs from 48 to 67%, a contrast of 20 points by the unrounded values.", "The absorption of a small sphere of it in water has no strong, clear peak between 0.5 and 5 eV, but rises to 115 μm² per μm³ by 5 eV. The sphere's plasmon needs ε₁ near −3.5 and a small ε₂.", "From 1.51 eV to 3.05 eV, ε₁ is negative for one polarisation and positive for another, and that is the widest of several such stretches. But to count as hyperbolic it has to be larger in size than ε₂ in both, and no such range is 0.05 eV wide. Within that stretch it comes nearest at 2.09 eV, where ε is −12 + 26i along b and 8.6 + 19i nearly perpendicular to the ab plane."]}, "run_times": {"this_property": ["r²SCAN single point with independent-particle optics (9 atoms, 245 k-points, 149 bands, k·p interpolation between the k-points): 64 s on 16 vCPUs (Intel Xeon)."]}}